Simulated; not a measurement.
{"material": "amorphous Sr₀.₈Hf₀.₂O₁.₂ on 4H-SiC", "family": "amorphous insulators on GaN and silicon carbide", "design": {"channel": "4H-SiC", "host": "Sr", "guest": "Hf", "share": 0.2, "nitrogen": 0}, "what": "one periodic stack of amorphous Sr₀.₈Hf₀.₂O₁.₂ and 4H-SiC(0001), with two interfaces", "formula": "Hf8Sr32C120H24O60Si120", "method": "Quenched from the melt with the learned potential PET-MAD, and partly relaxed in r²SCAN with the channel's inner planes held. The barriers use this stack's line-up, HSE06 edges for the channel, and dielectric-dependent PBE0 edges for the vibrating glass. The channel is two mirrored halves, whose backs are capped with hydrogen and face each other across a gap.", "check_against_measurements": {"summary": "Barriers for holes were compared with 18 photoemission values from three groups, mostly of simple oxides on GaN. A change of insulator within one group's values was 0.63 eV off, against 1.03 eV for predicting no change, but among the metal oxides alone it was hardly better than predicting no change. Barriers for electrons failed the same check (1.6 eV off, no better than no change), and oxynitrides, the interface's own dipole and the other properties are unchecked.", "properties": {"barrier for holes": {"bar": "missed, with an error in a change of 0.63 eV, where 0.5 was allowed and predicting no change gives 1.03", "least_change_taken_as_resolved": "0.65 eV"}}, "failed": {"barrier for electrons": "an error in a change of 1.63 eV, against a bar of 0.50 and 1.60 for predicting no change"}}, "known_limit": "Against 12 measured cases on GaN and SiC, ten of this method's conduction edges were within about 0.8 eV, as often high as low. MgO's was about 3 eV too low, and that of an oxide of Al and Ti 1.5 eV too high. So a change in the barrier for electrons between insulators was no better than predicting none.", "caveats": ["By our own rule, a cell is partly crystallised if its cations' strongest Bragg peak is over half a perfect crystal's. Glassy ones have 0.15 to 0.4 of it, and some lie between.", "The hybrid's gaps of these glasses can miss those of real films by about 2 eV either way. Silica's is 9.9 eV against a measured 8.9 (Afanas'ev and Stesmans, 2000), and MgO's barriers on GaN are 2.3 eV for holes and 0.1 for electrons, against a measured 1.2 and 2.8 (Supardan and colleagues, 2019)."], "quench_ps": 13.8, "partly_crystallised": false, "strongest_bragg_peak_of_the_cations": 0.276, "barriers_ev": {"electrons": 0.214, "holes": 1.462}, "r2scan_gap_at_one_k_point_ev": 0.246, "largest_force_left_ev_angstrom": 0.108, "structure_from_learned_potential": {"lattice_angstrom": [[9.228, 5.328, 0.0], [-9.228, 5.328, 0.0], [0.0, 0.0, 48.24]], "sites_fractional": [["Si", 0.9986, 0.4957, 0.5699], ["Si", 0.1719, 0.8324, 0.5692], ["Si", 1.0, 0.9992, 0.5706], ["Si", 0.1686, 0.3336, 0.5698], ["Si", 0.33, 0.6641, 0.5603], ["Si", 0.3358, 0.1758, 0.5703], ["Si", 0.5051, 0.5064, 0.568], ["Si", 0.6649, 0.8412, 0.569], ["Si", 0.4989, 0.0029, 0.559], ["Si", 0.6628, 0.3297, 0.5689], ["Si", 0.8375, 0.6657, 0.5694], ["Si", 0.8365, 0.167, 0.5691], ["C", 0.1638, 0.6642, 0.5546], ["C", 0.3328, 0.0053, 0.5554], ["C", 0.1669, 0.1671, 0.5561], ["C", 0.3344, 0.4997, 0.5547], ["C", 0.4963, 0.833, 0.5537], ["C", 0.5008, 0.3369, 0.5552], ["C", 0.6708, 0.6738, 0.556], ["C", 0.8344, 0.0006, 0.5555], ["C", 0.6689, 0.1661, 0.5543], ["C", 0.8326, 0.4965, 0.5557], ["C", 0.0047, 0.8341, 0.5564], ["C", 0.0024, 0.3332, 0.5557], ["Si", 0.1646, 0.6656, 0.5152], ["Si", 0.332, 0.0017, 0.5153], ["Si", 0.1661, 0.1666, 0.5168], ["Si", 0.3329, 0.4987, 0.5151], ["Si", 0.5002, 0.8331, 0.514], ["Si", 0.5002, 0.3343, 0.5163], ["Si", 0.6686, 0.6683, 0.5166], ["Si", 0.8347, 0.0001, 0.5165], ["Si", 0.6682, 0.1677, 0.515], ["Si", 0.8329, 0.4993, 0.5166], ["Si", 0.0005, 0.8336, 0.5168], ["Si", 0.0003, 0.3327, 0.5166], ["C", 0.1667, 0.5, 0.503], ["C", 0.3333, 0.8333, 0.503], ["C", 0.1667, 1.0, 0.503], ["C", 0.3333, 0.3333, 0.503], ["C", 0.5, 0.6667, 0.503], ["C", 0.5, 0.1667, 0.503], ["C", 0.6667, 0.5, 0.503], ["C", 0.8333, 0.8333, 0.503], ["C", 0.6667, 1.0, 0.503], ["C", 0.8333, 0.3333, 0.503], ["C", 0.0, 0.6667, 0.503], ["C", 0.0, 0.1667, 0.503], ["Si", 0.1667, 0.5, 0.4637], ["Si", 0.3333, 0.8333, 0.4637], ["Si", 0.1667, 1.0, 0.4637], ["Si", 0.3333, 0.3333, 0.4637], ["Si", 0.5, 0.6667, 0.4637], ["Si", 0.5, 0.1667, 0.4637], ["Si", 0.6667, 0.5, 0.4637], ["Si", 0.8333, 0.8333, 0.4637], ["Si", 0.6667, 1.0, 0.4637], ["Si", 0.8333, 0.3333, 0.4637], ["Si", 0.0, 0.6667, 0.4637], ["Si", 0.0, 0.1667, 0.4637], ["C", 0.1667, 0.6667, 0.4506], ["C", 0.3333, 0.0, 0.4506], ["C", 0.1667, 0.1667, 0.4506], ["C", 0.3333, 0.5, 0.4506], ["C", 0.5, 0.8333, 0.4506], ["C", 0.5, 0.3333, 0.4506], ["C", 0.6667, 0.6667, 0.4506], ["C", 0.8333, 0.0, 0.4506], ["C", 0.6667, 0.1667, 0.4506], ["C", 0.8333, 0.5, 0.4506], ["C", 0.0, 0.8333, 0.4506], ["C", 0.0, 0.3333, 0.4506], ["Si", 0.1667, 0.6667, 0.4115], ["Si", 0.3333, 0.0, 0.4115], ["Si", 0.1667, 0.1667, 0.4115], ["Si", 0.3333, 0.5, 0.4115], ["Si", 0.5, 0.8333, 0.4115], ["Si", 0.5, 0.3333, 0.4115], ["Si", 0.6667, 0.6667, 0.4115], ["Si", 0.8333, 0.0, 0.4115], ["Si", 0.6667, 0.1667, 0.4115], ["Si", 0.8333, 0.5, 0.4115], ["Si", 0.0, 0.8333, 0.4115], ["Si", 0.0, 0.3333, 0.4115], ["C", 1.0, 0.5, 0.3986], ["C", 0.1667, 0.8333, 0.3986], ["C", 0.0, 0.0, 0.3986], ["C", 0.1667, 0.3333, 0.3986], ["C", 0.3333, 0.6667, 0.3986], ["C", 0.3333, 0.1667, 0.3986], ["C", 0.5, 0.5, 0.3986], ["C", 0.6667, 0.8333, 0.3986], ["C", 0.5, 1.0, 0.3986], ["C", 0.6667, 0.3333, 0.3986], ["C", 0.8333, 0.6667, 0.3986], ["C", 0.8333, 0.1667, 0.3986], ["Si", 1.0, 0.5, 0.3593], ["Si", 0.1667, 0.8333, 0.3593], ["Si", 0.0, 0.0, 0.3593], ["Si", 0.1667, 0.3333, 0.3593], ["Si", 0.3333, 0.6667, 0.3593], ["Si", 0.3333, 0.1667, 0.3593], ["Si", 0.5, 0.5, 0.3593], ["Si", 0.6667, 0.8333, 0.3593], ["Si", 0.5, 1.0, 0.3593], ["Si", 0.6667, 0.3333, 0.3593], ["Si", 0.8333, 0.6667, 0.3593], ["Si", 0.8333, 0.1667, 0.3593], ["C", 0.1667, 0.6667, 0.3462], ["C", 0.3333, 0.0, 0.3462], ["C", 0.1667, 0.1667, 0.3462], ["C", 0.3333, 0.5, 0.3462], ["C", 0.5, 0.8333, 0.3462], ["C", 0.5, 0.3333, 0.3462], ["C", 0.6667, 0.6667, 0.3462], ["C", 0.8333, 0.0, 0.3462], ["C", 0.6667, 0.1667, 0.3462], ["C", 0.8333, 0.5, 0.3462], ["C", 0.0, 0.8333, 0.3462], ["C", 0.0, 0.3333, 0.3462], ["H", 0.1667, 0.6667, 0.324], ["H", 0.3333, 0.0, 0.324], ["H", 0.1667, 0.1667, 0.324], ["H", 0.3333, 0.5, 0.324], ["H", 0.5, 0.8333, 0.324], ["H", 0.5, 0.3333, 0.324], ["H", 0.6667, 0.6667, 0.324], ["H", 0.8333, 0.0, 0.324], ["H", 0.6667, 0.1667, 0.324], ["H", 0.8333, 0.5, 0.324], ["H", 0.0, 0.8333, 0.324], ["H", 0.0, 0.3333, 0.324], ["Si", 0.9927, 0.4965, 0.9982], ["Si", 0.1654, 0.8322, 0.999], ["Si", 0.0048, 0.0043, 0.9999], ["Si", 0.1672, 0.3336, 0.9985], ["Si", 0.3246, 0.6622, 0.9981], ["Si", 0.3331, 0.1638, 0.0002], ["Si", 0.5007, 0.5131, 0.9986], ["Si", 0.6687, 0.8347, 0.0084], ["Si", 0.5029, 0.0042, 0.9992], ["Si", 0.6599, 0.341, 0.9986], ["Si", 0.8364, 0.6735, 0.999], ["Si", 0.8354, 0.1691, 0.9976], ["C", 0.1621, 0.665, 0.0122], ["C", 0.3344, 0.9976, 0.013], ["C", 0.168, 0.1683, 0.0131], ["C", 0.3307, 0.5019, 0.0125], ["C", 0.4987, 0.8328, 0.0119], ["C", 0.4947, 0.3387, 0.0126], ["C", 0.6695, 0.6688, 0.0141], ["C", 0.8357, 0.0035, 0.0128], ["C", 0.6685, 0.1716, 0.0114], ["C", 0.8307, 0.5035, 0.0124], ["C", 0.0026, 0.8373, 0.013], ["C", 0.9994, 0.3328, 0.0121], ["Si", 0.1653, 0.6657, 0.0515], ["Si", 0.3335, 0.9996, 0.052], ["Si", 0.1675, 0.1673, 0.052], ["Si", 0.332, 0.4995, 0.0516], ["Si", 0.4985, 0.8329, 0.0525], ["Si", 0.4987, 0.3344, 0.0517], ["Si", 0.6671, 0.6655, 0.0532], ["Si", 0.8348, 0.0018, 0.0528], ["Si", 0.6674, 0.1686, 0.0512], ["Si", 0.8332, 0.5007, 0.0515], ["Si", 0.0012, 0.8339, 0.052], ["Si", 0.9999, 0.3337, 0.0514], ["C", 0.1667, 0.5, 0.0651], ["C", 0.3333, 0.8333, 0.0651], ["C", 0.1667, 1.0, 0.0651], ["C", 0.3333, 0.3333, 0.0651], ["C", 0.5, 0.6667, 0.0651], ["C", 0.5, 0.1667, 0.0651], ["C", 0.6667, 0.5, 0.0651], ["C", 0.8333, 0.8333, 0.0651], ["C", 0.6667, 1.0, 0.0651], ["C", 0.8333, 0.3333, 0.0651], ["C", 0.0, 0.6667, 0.0651], ["C", 0.0, 0.1667, 0.0651], ["Si", 0.1667, 0.5, 0.1044], ["Si", 0.3333, 0.8333, 0.1044], ["Si", 0.1667, 1.0, 0.1044], ["Si", 0.3333, 0.3333, 0.1044], ["Si", 0.5, 0.6667, 0.1044], ["Si", 0.5, 0.1667, 0.1044], ["Si", 0.6667, 0.5, 0.1044], ["Si", 0.8333, 0.8333, 0.1044], ["Si", 0.6667, 1.0, 0.1044], ["Si", 0.8333, 0.3333, 0.1044], ["Si", 0.0, 0.6667, 0.1044], ["Si", 0.0, 0.1667, 0.1044], ["C", 0.1667, 0.6667, 0.1175], ["C", 0.3333, 0.0, 0.1175], ["C", 0.1667, 0.1667, 0.1175], ["C", 0.3333, 0.5, 0.1175], ["C", 0.5, 0.8333, 0.1175], ["C", 0.5, 0.3333, 0.1175], ["C", 0.6667, 0.6667, 0.1175], ["C", 0.8333, 0.0, 0.1175], ["C", 0.6667, 0.1667, 0.1175], ["C", 0.8333, 0.5, 0.1175], ["C", 0.0, 0.8333, 0.1175], ["C", 0.0, 0.3333, 0.1175], ["Si", 0.1667, 0.6667, 0.1566], ["Si", 0.3333, 0.0, 0.1566], ["Si", 0.1667, 0.1667, 0.1566], ["Si", 0.3333, 0.5, 0.1566], ["Si", 0.5, 0.8333, 0.1566], ["Si", 0.5, 0.3333, 0.1566], ["Si", 0.6667, 0.6667, 0.1566], ["Si", 0.8333, 0.0, 0.1566], ["Si", 0.6667, 0.1667, 0.1566], ["Si", 0.8333, 0.5, 0.1566], ["Si", 0.0, 0.8333, 0.1566], ["Si", 0.0, 0.3333, 0.1566], ["C", 1.0, 0.5, 0.1695], ["C", 0.1667, 0.8333, 0.1695], ["C", 0.0, 0.0, 0.1695], ["C", 0.1667, 0.3333, 0.1695], ["C", 0.3333, 0.6667, 0.1695], ["C", 0.3333, 0.1667, 0.1695], ["C", 0.5, 0.5, 0.1695], ["C", 0.6667, 0.8333, 0.1695], ["C", 0.5, 1.0, 0.1695], ["C", 0.6667, 0.3333, 0.1695], ["C", 0.8333, 0.6667, 0.1695], ["C", 0.8333, 0.1667, 0.1695], ["Si", 1.0, 0.5, 0.2088], ["Si", 0.1667, 0.8333, 0.2088], ["Si", 0.0, 0.0, 0.2088], ["Si", 0.1667, 0.3333, 0.2088], ["Si", 0.3333, 0.6667, 0.2088], ["Si", 0.3333, 0.1667, 0.2088], ["Si", 0.5, 0.5, 0.2088], ["Si", 0.6667, 0.8333, 0.2088], ["Si", 0.5, 1.0, 0.2088], ["Si", 0.6667, 0.3333, 0.2088], ["Si", 0.8333, 0.6667, 0.2088], ["Si", 0.8333, 0.1667, 0.2088], ["C", 0.1667, 0.6667, 0.2219], ["C", 0.3333, 0.0, 0.2219], ["C", 0.1667, 0.1667, 0.2219], ["C", 0.3333, 0.5, 0.2219], ["C", 0.5, 0.8333, 0.2219], ["C", 0.5, 0.3333, 0.2219], ["C", 0.6667, 0.6667, 0.2219], ["C", 0.8333, 0.0, 0.2219], ["C", 0.6667, 0.1667, 0.2219], ["C", 0.8333, 0.5, 0.2219], ["C", 0.0, 0.8333, 0.2219], ["C", 0.0, 0.3333, 0.2219], ["H", 0.1667, 0.6667, 0.244], ["H", 0.3333, 0.0, 0.244], ["H", 0.1667, 0.1667, 0.244], ["H", 0.3333, 0.5, 0.244], ["H", 0.5, 0.8333, 0.244], ["H", 0.5, 0.3333, 0.244], ["H", 0.6667, 0.6667, 0.244], ["H", 0.8333, 0.0, 0.244], ["H", 0.6667, 0.1667, 0.244], ["H", 0.8333, 0.5, 0.244], ["H", 0.0, 0.8333, 0.244], ["H", 0.0, 0.3333, 0.244], ["Sr", 0.3779, 0.5513, 0.7561], ["O", 0.1584, 0.8322, 0.9647], ["Sr", 0.5479, 0.8067, 0.9429], ["O", 0.3682, 0.8487, 0.9152], ["O", 0.0125, 0.5022, 0.603], ["O", 0.5897, 0.8215, 0.8918], ["Hf", 0.893, 0.9877, 0.8144], ["O", 0.4387, 0.1103, 0.7257], ["O", 0.6923, 0.9022, 0.8], ["O", 0.2934, 0.2286, 0.8494], ["O", 0.1859, 0.9757, 0.9203], ["O", 0.0736, 0.813, 0.7274], ["O", 0.2017, 0.261, 0.9097], ["O", 0.9764, 0.4832, 0.965], ["O", 0.7508, 0.3323, 0.8316], ["Sr", 0.8091, 0.4605, 0.6341], ["Sr", 0.9338, 0.4153, 0.7005], ["O", 0.752, 0.1872, 0.7742], ["O", 0.9993, 0.6246, 0.7968], ["O", 0.3389, 0.1846, 0.6038], ["Sr", 0.4982, 0.2185, 0.6805], ["O", 0.3325, 0.1417, 0.9668], ["O", 0.9963, 0.9986, 0.6042], ["O", 0.0066, 0.0148, 0.9662], ["O", 0.4864, 0.4688, 0.7174], ["Sr", 0.3038, 0.2878, 0.8025], ["O", 0.9701, 0.2154, 0.7098], ["Hf", 0.4225, 0.8513, 0.8747], ["O", 0.9396, 0.696, 0.9107], ["O", 0.5081, 0.824, 0.7183], ["Hf", 0.0551, 0.6561, 0.756], ["O", 0.3795, 0.9632, 0.6588], ["Sr", 0.2268, 0.8946, 0.8139], ["O", 0.5799, 0.5419, 0.8544], ["O", 0.8411, 0.7025, 0.9661], ["O", 0.5919, 0.0173, 0.8513], ["Sr", 0.0577, 0.4722, 0.827], ["Sr", 0.7725, 0.305, 0.9355], ["Sr", 0.9983, 0.1843, 0.6344], ["O", 0.0689, 0.0106, 0.795], ["O", 0.3102, 0.658, 0.8564], ["Sr", 0.2067, 0.035, 0.7513], ["O", 0.8401, 0.658, 0.6025], ["O", 0.2468, 0.2074, 0.6581], ["O", 0.6333, 0.8581, 0.6011], ["O", 0.851, 0.5275, 0.7352], ["O", 0.5155, 0.5571, 0.9661], ["O", 0.9213, 0.9691, 0.9149], ["Sr", 0.0053, 0.2783, 0.7603], ["O", 0.011, 0.6207, 0.6678], ["O", 0.8297, 0.1685, 0.6022], ["Sr", 0.7425, 0.5414, 0.8174], ["O", 0.1692, 0.323, 0.9647], ["Sr", 0.502, 0.669, 0.8217], ["Sr", 0.7014, 0.7228, 0.6289], ["O", 0.5633, 0.4564, 0.6524], ["Sr", 0.1371, 0.634, 0.9318], ["Sr", 0.3025, 0.8477, 0.7043], ["O", 0.4824, 0.0962, 0.8027], ["Hf", 0.3704, 0.0185, 0.9367], ["Sr", 0.2261, 0.308, 0.7028], ["Hf", 0.6861, 0.1445, 0.8138], ["Sr", 0.1324, 0.0292, 0.8773], ["Hf", 0.3719, 0.3813, 0.6332], ["O", 0.9111, 0.1756, 0.8246], ["Sr", 0.7375, 0.0235, 0.6965], ["O", 0.3213, 0.6682, 0.9648], ["O", 0.207, 0.83, 0.6014], ["Sr", 0.593, 0.3763, 0.7493], ["O", 0.1272, 0.533, 0.7389], ["O", 0.8856, 0.8957, 0.8497], ["Sr", 0.5185, 0.98, 0.7588], ["O", 0.9333, 0.2542, 0.9091], ["O", 0.188, 0.3447, 0.6033], ["O", 0.5474, 0.5023, 0.7871], ["Sr", 0.2005, 0.65, 0.6354], ["O", 0.5058, 0.9966, 0.9653], ["Sr", 0.8757, 0.7031, 0.6989], ["Sr", 0.1834, 0.9801, 0.635], ["Sr", 0.7506, 0.7178, 0.886], ["Sr", 0.5001, 0.204, 0.8608], ["Sr", 0.5205, 0.6484, 0.6873], ["Sr", 0.3262, 0.4319, 0.8726], ["O", 0.6461, 0.2965, 0.6013], ["O", 0.7682, 0.8373, 0.6739], ["O", 0.6375, 0.3485, 0.9661], ["Sr", 0.8032, 0.0568, 0.878], ["O", 0.3144, 0.5082, 0.6546], ["O", 0.2287, 0.2738, 0.7522], ["Hf", 0.993, 0.8482, 0.9389], ["O", 0.2563, 0.8284, 0.7667], ["O", 0.2491, 0.4805, 0.8021], ["O", 0.8443, 0.1578, 0.964], ["O", 0.3032, 0.9398, 0.8612], ["Hf", 0.0271, 0.1804, 0.9349], ["O", 0.7319, 0.2265, 0.6659], ["Sr", 0.5936, 0.0697, 0.6263], ["O", 0.5044, 0.1816, 0.9128], ["O", 0.4973, 0.5165, 0.6011], ["Sr", 0.4177, 0.3463, 0.9399]]}, "structure_after_r2scan": {"lattice_angstrom": [[9.228, 5.328, 0.0], [-9.228, 5.328, 0.0], [0.0, 0.0, 48.24]], "sites_fractional": [["Si", 0.9975, 0.4942, 0.57], ["Si", 0.1713, 0.8307, 0.5691], ["Si", 0.9985, 0.998, 0.5707], ["Si", 0.1666, 0.3315, 0.5697], ["Si", 0.3295, 0.6633, 0.5597], ["Si", 0.334, 0.1737, 0.5703], ["Si", 0.5034, 0.504, 0.5682], ["Si", 0.6636, 0.8393, 0.5692], ["Si", 0.4978, 0.0014, 0.5588], ["Si", 0.6609, 0.3283, 0.569], ["Si", 0.8367, 0.6646, 0.5699], ["Si", 0.8349, 0.1653, 0.5692], ["C", 0.1628, 0.6627, 0.5545], ["C", 0.332, 0.0038, 0.5554], ["C", 0.1654, 0.1655, 0.556], ["C", 0.3332, 0.4986, 0.5548], ["C", 0.4962, 0.8323, 0.5534], ["C", 0.4993, 0.3354, 0.5552], ["C", 0.6694, 0.6719, 0.5564], ["C", 0.8329, 0.9991, 0.5557], ["C", 0.6677, 0.1651, 0.5544], ["C", 0.8315, 0.4956, 0.556], ["C", 0.0035, 0.8328, 0.5566], ["C", 0.0008, 0.3317, 0.5558], ["Si", 0.1643, 0.6651, 0.5151], ["Si", 0.332, 0.0016, 0.5153], ["Si", 0.1658, 0.1663, 0.5169], ["Si", 0.3326, 0.4984, 0.5152], ["Si", 0.5003, 0.833, 0.5138], ["Si", 0.5001, 0.3343, 0.5164], ["Si", 0.6687, 0.6681, 0.5168], ["Si", 0.8345, 0.9997, 0.5167], ["Si", 0.6679, 0.1674, 0.515], ["Si", 0.8325, 0.499, 0.5169], ["Si", 0.0003, 0.8334, 0.5171], ["Si", 1.0, 0.3322, 0.5167], ["C", 0.1667, 0.5, 0.503], ["C", 0.3333, 0.8333, 0.503], ["C", 0.1667, 1.0, 0.503], ["C", 0.3333, 0.3333, 0.503], ["C", 0.5, 0.6667, 0.503], ["C", 0.5, 0.1667, 0.503], ["C", 0.6667, 0.5, 0.503], ["C", 0.8333, 0.8333, 0.503], ["C", 0.6667, 1.0, 0.503], ["C", 0.8333, 0.3333, 0.503], ["C", 0.0, 0.6667, 0.503], ["C", 0.0, 0.1667, 0.503], ["Si", 0.1667, 0.5, 0.4637], ["Si", 0.3333, 0.8333, 0.4637], ["Si", 0.1667, 1.0, 0.4637], ["Si", 0.3333, 0.3333, 0.4637], ["Si", 0.5, 0.6667, 0.4637], ["Si", 0.5, 0.1667, 0.4637], ["Si", 0.6667, 0.5, 0.4637], ["Si", 0.8333, 0.8333, 0.4637], ["Si", 0.6667, 1.0, 0.4637], ["Si", 0.8333, 0.3333, 0.4637], ["Si", 0.0, 0.6667, 0.4637], ["Si", 0.0, 0.1667, 0.4637], ["C", 0.1667, 0.6667, 0.4506], ["C", 0.3333, 0.0, 0.4506], ["C", 0.1667, 0.1667, 0.4506], ["C", 0.3333, 0.5, 0.4506], ["C", 0.5, 0.8333, 0.4506], ["C", 0.5, 0.3333, 0.4506], ["C", 0.6667, 0.6667, 0.4506], ["C", 0.8333, 0.0, 0.4506], ["C", 0.6667, 0.1667, 0.4506], ["C", 0.8333, 0.5, 0.4506], ["C", 0.0, 0.8333, 0.4506], ["C", 0.0, 0.3333, 0.4506], ["Si", 0.1667, 0.6667, 0.4115], ["Si", 0.3333, 0.0, 0.4115], ["Si", 0.1667, 0.1667, 0.4115], ["Si", 0.3333, 0.5, 0.4115], ["Si", 0.5, 0.8333, 0.4115], ["Si", 0.5, 0.3333, 0.4115], ["Si", 0.6667, 0.6667, 0.4115], ["Si", 0.8333, 0.0, 0.4115], ["Si", 0.6667, 0.1667, 0.4115], ["Si", 0.8333, 0.5, 0.4115], ["Si", 0.0, 0.8333, 0.4115], ["Si", 0.0, 0.3333, 0.4115], ["C", 1.0, 0.5, 0.3986], ["C", 0.1667, 0.8333, 0.3986], ["C", 0.0, 0.0, 0.3986], ["C", 0.1667, 0.3333, 0.3986], ["C", 0.3333, 0.6667, 0.3986], ["C", 0.3333, 0.1667, 0.3986], ["C", 0.5, 0.5, 0.3986], ["C", 0.6667, 0.8333, 0.3986], ["C", 0.5, 1.0, 0.3986], ["C", 0.6667, 0.3333, 0.3986], ["C", 0.8333, 0.6667, 0.3986], ["C", 0.8333, 0.1667, 0.3986], ["Si", 1.0, 0.5, 0.3593], ["Si", 0.1667, 0.8333, 0.3593], ["Si", 0.0, 0.0, 0.3593], ["Si", 0.1667, 0.3333, 0.3593], ["Si", 0.3333, 0.6667, 0.3593], ["Si", 0.3333, 0.1667, 0.3593], ["Si", 0.5, 0.5, 0.3593], ["Si", 0.6667, 0.8333, 0.3593], ["Si", 0.5, 1.0, 0.3593], ["Si", 0.6667, 0.3333, 0.3593], ["Si", 0.8333, 0.6667, 0.3593], ["Si", 0.8333, 0.1667, 0.3593], ["C", 0.1667, 0.6667, 0.3462], ["C", 0.3333, 0.0, 0.3462], ["C", 0.1667, 0.1667, 0.3462], ["C", 0.3333, 0.5, 0.3462], ["C", 0.5, 0.8333, 0.3462], ["C", 0.5, 0.3333, 0.3462], ["C", 0.6667, 0.6667, 0.3462], ["C", 0.8333, 0.0, 0.3462], ["C", 0.6667, 0.1667, 0.3462], ["C", 0.8333, 0.5, 0.3462], ["C", 0.0, 0.8333, 0.3462], ["C", 0.0, 0.3333, 0.3462], ["H", 0.1667, 0.6667, 0.324], ["H", 0.3333, 0.0, 0.324], ["H", 0.1667, 0.1667, 0.324], ["H", 0.3333, 0.5, 0.324], ["H", 0.5, 0.8333, 0.324], ["H", 0.5, 0.3333, 0.324], ["H", 0.6667, 0.6667, 0.324], ["H", 0.8333, 0.0, 0.324], ["H", 0.6667, 0.1667, 0.324], ["H", 0.8333, 0.5, 0.324], ["H", 0.0, 0.8333, 0.324], ["H", 0.0, 0.3333, 0.324], ["Si", 0.9945, 0.496, 0.9986], ["Si", 0.1653, 0.8303, 0.9998], ["Si", 0.0052, 0.002, 0.0004], ["Si", 0.1676, 0.3324, 0.999], ["Si", 0.3256, 0.6612, 0.9989], ["Si", 0.3335, 0.1616, 0.9999], ["Si", 0.5004, 0.5108, 0.9992], ["Si", 0.6691, 0.8335, 0.0091], ["Si", 0.5033, 0.0022, 0.9996], ["Si", 0.6615, 0.3384, 0.9988], ["Si", 0.8357, 0.6717, 0.9997], ["Si", 0.8362, 0.1681, 0.9979], ["C", 0.1628, 0.6639, 0.0127], ["C", 0.3347, 0.9965, 0.0131], ["C", 0.169, 0.1671, 0.013], ["C", 0.331, 0.5002, 0.0129], ["C", 0.4992, 0.8317, 0.0125], ["C", 0.4956, 0.3366, 0.0124], ["C", 0.6689, 0.6673, 0.0145], ["C", 0.8361, 0.0022, 0.0129], ["C", 0.6691, 0.17, 0.0116], ["C", 0.8312, 0.502, 0.0124], ["C", 0.0023, 0.8355, 0.0134], ["C", 0.0003, 0.3321, 0.0123], ["Si", 0.1652, 0.6652, 0.0516], ["Si", 0.3335, 0.9996, 0.052], ["Si", 0.1678, 0.167, 0.0519], ["Si", 0.3318, 0.499, 0.0517], ["Si", 0.4987, 0.8326, 0.0528], ["Si", 0.4984, 0.3339, 0.0515], ["Si", 0.667, 0.6654, 0.0534], ["Si", 0.8348, 0.0014, 0.0529], ["Si", 0.6676, 0.1683, 0.0512], ["Si", 0.8333, 0.5004, 0.0515], ["Si", 0.0011, 0.8336, 0.0521], ["Si", 0.9999, 0.3335, 0.0514], ["C", 0.1667, 0.5, 0.0651], ["C", 0.3333, 0.8333, 0.0651], ["C", 0.1667, 1.0, 0.0651], ["C", 0.3333, 0.3333, 0.0651], ["C", 0.5, 0.6667, 0.0651], ["C", 0.5, 0.1667, 0.0651], ["C", 0.6667, 0.5, 0.0651], ["C", 0.8333, 0.8333, 0.0651], ["C", 0.6667, 1.0, 0.0651], ["C", 0.8333, 0.3333, 0.0651], ["C", 0.0, 0.6667, 0.0651], ["C", 0.0, 0.1667, 0.0651], ["Si", 0.1667, 0.5, 0.1044], ["Si", 0.3333, 0.8333, 0.1044], ["Si", 0.1667, 1.0, 0.1044], ["Si", 0.3333, 0.3333, 0.1044], ["Si", 0.5, 0.6667, 0.1044], ["Si", 0.5, 0.1667, 0.1044], ["Si", 0.6667, 0.5, 0.1044], ["Si", 0.8333, 0.8333, 0.1044], ["Si", 0.6667, 1.0, 0.1044], ["Si", 0.8333, 0.3333, 0.1044], ["Si", 0.0, 0.6667, 0.1044], ["Si", 0.0, 0.1667, 0.1044], ["C", 0.1667, 0.6667, 0.1175], ["C", 0.3333, 0.0, 0.1175], ["C", 0.1667, 0.1667, 0.1175], ["C", 0.3333, 0.5, 0.1175], ["C", 0.5, 0.8333, 0.1175], ["C", 0.5, 0.3333, 0.1175], ["C", 0.6667, 0.6667, 0.1175], ["C", 0.8333, 0.0, 0.1175], ["C", 0.6667, 0.1667, 0.1175], ["C", 0.8333, 0.5, 0.1175], ["C", 0.0, 0.8333, 0.1175], ["C", 0.0, 0.3333, 0.1175], ["Si", 0.1667, 0.6667, 0.1566], ["Si", 0.3333, 0.0, 0.1566], ["Si", 0.1667, 0.1667, 0.1566], ["Si", 0.3333, 0.5, 0.1566], ["Si", 0.5, 0.8333, 0.1566], ["Si", 0.5, 0.3333, 0.1566], ["Si", 0.6667, 0.6667, 0.1566], ["Si", 0.8333, 0.0, 0.1566], ["Si", 0.6667, 0.1667, 0.1566], ["Si", 0.8333, 0.5, 0.1566], ["Si", 0.0, 0.8333, 0.1566], ["Si", 0.0, 0.3333, 0.1566], ["C", 1.0, 0.5, 0.1695], ["C", 0.1667, 0.8333, 0.1695], ["C", 0.0, 0.0, 0.1695], ["C", 0.1667, 0.3333, 0.1695], ["C", 0.3333, 0.6667, 0.1695], ["C", 0.3333, 0.1667, 0.1695], ["C", 0.5, 0.5, 0.1695], ["C", 0.6667, 0.8333, 0.1695], ["C", 0.5, 1.0, 0.1695], ["C", 0.6667, 0.3333, 0.1695], ["C", 0.8333, 0.6667, 0.1695], ["C", 0.8333, 0.1667, 0.1695], ["Si", 1.0, 0.5, 0.2088], ["Si", 0.1667, 0.8333, 0.2088], ["Si", 0.0, 0.0, 0.2088], ["Si", 0.1667, 0.3333, 0.2088], ["Si", 0.3333, 0.6667, 0.2088], ["Si", 0.3333, 0.1667, 0.2088], ["Si", 0.5, 0.5, 0.2088], ["Si", 0.6667, 0.8333, 0.2088], ["Si", 0.5, 1.0, 0.2088], ["Si", 0.6667, 0.3333, 0.2088], ["Si", 0.8333, 0.6667, 0.2088], ["Si", 0.8333, 0.1667, 0.2088], ["C", 0.1667, 0.6667, 0.2219], ["C", 0.3333, 0.0, 0.2219], ["C", 0.1667, 0.1667, 0.2219], ["C", 0.3333, 0.5, 0.2219], ["C", 0.5, 0.8333, 0.2219], ["C", 0.5, 0.3333, 0.2219], ["C", 0.6667, 0.6667, 0.2219], ["C", 0.8333, 0.0, 0.2219], ["C", 0.6667, 0.1667, 0.2219], ["C", 0.8333, 0.5, 0.2219], ["C", 0.0, 0.8333, 0.2219], ["C", 0.0, 0.3333, 0.2219], ["H", 0.1667, 0.6667, 0.244], ["H", 0.3333, 0.0, 0.244], ["H", 0.1667, 0.1667, 0.244], ["H", 0.3333, 0.5, 0.244], ["H", 0.5, 0.8333, 0.244], ["H", 0.5, 0.3333, 0.244], ["H", 0.6667, 0.6667, 0.244], ["H", 0.8333, 0.0, 0.244], ["H", 0.6667, 0.1667, 0.244], ["H", 0.8333, 0.5, 0.244], ["H", 0.0, 0.8333, 0.244], ["H", 0.0, 0.3333, 0.244], ["Sr", 0.3592, 0.5203, 0.756], ["O", 0.1575, 0.8274, 0.9656], ["Sr", 0.5521, 0.7972, 0.9441], ["O", 0.3819, 0.8452, 0.9156], ["O", 0.0114, 0.4996, 0.6031], ["O", 0.5888, 0.7942, 0.8931], ["Hf", 0.9035, 0.9745, 0.8151], ["O", 0.4247, 0.0896, 0.725], ["O", 0.6999, 0.8964, 0.8022], ["O", 0.305, 0.2207, 0.8498], ["O", 0.1866, 0.9519, 0.92], ["O", 0.0642, 0.793, 0.7274], ["O", 0.2108, 0.2516, 0.9109], ["O", 0.9817, 0.4846, 0.9654], ["O", 0.7465, 0.2938, 0.832], ["Sr", 0.8085, 0.4555, 0.6336], ["Sr", 0.9279, 0.3979, 0.6994], ["O", 0.735, 0.1622, 0.7727], ["O", 0.9917, 0.5938, 0.796], ["O", 0.3355, 0.1797, 0.6039], ["Sr", 0.4871, 0.2037, 0.6798], ["O", 0.3353, 0.1391, 0.9663], ["O", 0.9939, 0.9975, 0.6043], ["O", 0.0098, 0.0099, 0.9665], ["O", 0.4668, 0.4394, 0.7175], ["Sr", 0.2921, 0.2662, 0.8028], ["O", 0.9553, 0.1927, 0.7083], ["Hf", 0.4262, 0.8304, 0.8752], ["O", 0.9332, 0.6763, 0.9131], ["O", 0.4963, 0.8052, 0.7167], ["Hf", 0.0467, 0.6328, 0.7554], ["O", 0.3713, 0.9511, 0.658], ["Sr", 0.2248, 0.8603, 0.8145], ["O", 0.5956, 0.5335, 0.8527], ["O", 0.8379, 0.7006, 0.9668], ["O", 0.5955, 0.9906, 0.8521], ["Sr", 0.0584, 0.4466, 0.827], ["Sr", 0.7865, 0.3136, 0.9352], ["Sr", 0.9946, 0.1835, 0.6342], ["O", 0.0733, 0.9782, 0.7974], ["O", 0.3133, 0.6365, 0.8574], ["Sr", 0.1967, 0.0099, 0.7522], ["O", 0.8399, 0.6574, 0.6031], ["O", 0.2421, 0.1959, 0.6578], ["O", 0.6273, 0.8527, 0.6013], ["O", 0.8427, 0.507, 0.7344], ["O", 0.5164, 0.554, 0.9667], ["O", 0.9271, 0.9611, 0.9155], ["Sr", 0.9836, 0.2516, 0.7592], ["O", 0.0114, 0.6098, 0.6679], ["O", 0.8255, 0.1657, 0.6023], ["Sr", 0.7331, 0.4976, 0.8153], ["O", 0.17, 0.3214, 0.9652], ["Sr", 0.5063, 0.6494, 0.8208], ["Sr", 0.6927, 0.7132, 0.629], ["O", 0.5553, 0.4458, 0.6528], ["Sr", 0.1452, 0.6345, 0.9324], ["Sr", 0.2901, 0.8288, 0.7028], ["O", 0.4773, 0.0538, 0.8039], ["Hf", 0.3757, 0.0137, 0.9367], ["Sr", 0.21, 0.2777, 0.7034], ["Hf", 0.6819, 0.107, 0.8128], ["Sr", 0.1418, 0.024, 0.8782], ["Hf", 0.3656, 0.3703, 0.6327], ["O", 0.9328, 0.1697, 0.8197], ["Sr", 0.7228, 0.0026, 0.6948], ["O", 0.3245, 0.668, 0.9657], ["O", 0.2078, 0.8272, 0.6012], ["Sr", 0.5845, 0.3528, 0.7478], ["O", 0.1148, 0.5059, 0.7389], ["O", 0.8972, 0.9038, 0.8521], ["Sr", 0.5056, 0.9586, 0.757], ["O", 0.9389, 0.2456, 0.9096], ["O", 0.1847, 0.3408, 0.6032], ["O", 0.5364, 0.469, 0.7863], ["Sr", 0.2011, 0.6465, 0.6351], ["O", 0.5059, 0.9908, 0.9658], ["Sr", 0.8694, 0.6861, 0.6986], ["Sr", 0.1735, 0.9698, 0.6342], ["Sr", 0.7595, 0.7056, 0.8852], ["Sr", 0.5026, 0.1771, 0.8601], ["Sr", 0.5092, 0.6233, 0.6875], ["Sr", 0.3423, 0.4238, 0.8738], ["O", 0.6424, 0.2942, 0.6014], ["O", 0.7578, 0.8152, 0.6747], ["O", 0.6421, 0.3427, 0.966], ["Sr", 0.8034, 0.0402, 0.8805], ["O", 0.3059, 0.4947, 0.6543], ["O", 0.2053, 0.2437, 0.7531], ["Hf", 0.9927, 0.8385, 0.9396], ["O", 0.2469, 0.8027, 0.7659], ["O", 0.2584, 0.4715, 0.8029], ["O", 0.847, 0.1561, 0.9643], ["O", 0.3053, 0.9185, 0.8619], ["Hf", 0.0348, 0.1757, 0.9358], ["O", 0.7239, 0.2158, 0.6652], ["Sr", 0.5864, 0.0655, 0.6252], ["O", 0.5078, 0.1775, 0.9128], ["O", 0.4938, 0.5113, 0.6014], ["Sr", 0.4373, 0.3481, 0.94]]}, "definitions": "The barrier for holes is the channel's valence edge less the insulator's, and that for electrons is the insulator's conduction edge less the channel's. By our own rule, the glass's valence edge passes over one filled level for every 20 anions, which in oxides usually puts it 0.2 to 0.7 eV under the highest, and with nitrogen can put it further. Its conduction edge passes over up to as many empty levels that are spread over fewer than ten atoms.", "run_times": ["r²SCAN and HSE06 on the channel's crystal (8 atoms): 8 s on 16 vCPUs (Intel Xeon).", "melt, quench and vibrations of the glass with PET-MAD, 6 runs (99 atoms): 2,639 to 2,759 s each on 4 vCPUs (AMD EPYC).", "r²SCAN relaxation of the glass in the DFT code, 6 runs (99 atoms): 403 to 711 s each on 16 vCPUs (AMD EPYC).", "levels of the glass in the DFT code, once with HSE06 and twice with dielectric-dependent PBE0, 6 runs (99 atoms): 349 to 619 s each on 16 vCPUs (AMD EPYC).", "melt and quench of the insulator on the channel with PET-MAD, 10 runs (268 atoms): 705 to 1,721 s each on 16 vCPUs (AMD EPYC, Intel Xeon).", "r²SCAN relaxation of the stack in the DFT code, 10 runs (364 atoms): 323 to 505 s each on 16 vCPUs (AMD EPYC, Intel Xeon)."]}